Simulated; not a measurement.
{"formula": "CuH", "space_group": "P6_3mc", "property": "the elastic constants, and the bulk, shear and Young's moduli", "method": {"name": "small strains, starting from the crystal as relaxed in revTPSS", "program": "VASP 6.6.1", "run_in": "revTPSS", "as_run": ["VASP strained the relaxed crystal, in revTPSS."], "in_general": "The cell is strained slightly along each independent direction, its atoms are relaxed, and the elastic constants are read from the stresses, in the ground state's own method and magnetic order. The moduli are Hill's means for a dense polycrystal at 0 K. They say how a perfect crystal gives at first, and nothing of when it yields or breaks. Our DFT code, VASP or ABINIT gives the forces and stresses, and our own scripts fit the constants to them. Outside our DFT code they also relax the atoms, and they correct VASP's stress for its cutoff."}, "notes": ["VASP strained the relaxed crystal, in revTPSS."], "values": {"bulk_modulus_in_GPa": 124, "shear_modulus_in_GPa": 32, "Young's_modulus_in_GPa": 88}, "structure": {"cell": {"a": 2.819, "c": 4.526}, "sites": [["Cu", "2b", "1/3", "2/3", 0], ["H", "2b", "1/3", "2/3", 0.3801]], "relaxed_in": "revTPSS", "starting_structure": "a measured one from the Crystallography Open Database"}, "notes_on_the_results": {"notes": ["Elastic constants in GPa (atoms relaxed under strains of about 1%, x along a and y in the plane of a and b): C₁₁ = 166, C₁₂ = 105, C₁₃ = 102, C₃₃ = 169, C₄₄ = 32.7.", "A polycrystal, by Hill's mean: bulk modulus 124 GPa, shear modulus 32.0 GPa, Young's modulus 88.4 GPa, Poisson's ratio 0.38."]}, "run_times": {"this_calculation": ["The learned potential PET-OMat, finite-difference Hessian to precondition DFT's relaxation, 4 runs (4 atoms): 10 to 11 s each on 4 vCPUs (AMD EPYC), summing to 42 s.", "VASP, revTPSS relaxation in a fixed cell for the elastic constants, 2 runs (4 atoms, 2,025 k-points, 3 steps): 93 to 95 s each on 4 vCPUs (AMD EPYC).", "VASP, revTPSS relaxation in a fixed cell for the elastic constants, 2 runs (4 atoms, 2,025 k-points, 5 steps): 2.4 to 2.7 min each on 16 vCPUs.", "Together these used 97 vCPU-minutes."]}}